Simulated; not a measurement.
{"formula": "Ba2MnNpS6", "space_group": "C2/m", "property": "orbital make-up of the electronic states", "method": {"name": "r²SCAN, with Löwdin's projections of the states", "program": "our DFT code", "known_error": "In our tests on 61 crystals, our DFT code and VASP agreed within 0.05 eV on a centre and 1 point on a share nine times in ten, but another choice of orbitals often changes a share by 10 to 60% of itself, and typically moves a centre by 0.1 eV, or by 0.3 for an early metal's d and 0.7 for a metal's p."}, "notes": ["Our DFT code projects the states on free atoms' orbitals, made orthogonal by Löwdin's method, and our own script averages over energy, so counts and shares are approximate.", "A shell's centre is the mean energy of the middle 80% of its filled states, over all its element's atoms, and its marks are the means around their 10% and 90% points. Its count includes its share of the bonds, so a formally empty shell has one too.", "Energies are from the valence-band top, and states are counted down to −12 eV, or −17 for Ba 5p, Np 6d and S 3p. A shell may have gaps between its marks, so its centre is a mean and needn't be a level. Weight in a distant band can pull a mark far out, and the centre too.", "In reality the 5f states of Np are much changed by spin–orbit coupling and by correlation, which are left out, so their figures are only a rough guide.", "The shares of the highest filled and the lowest empty state are means over any states that are degenerate with them. Those within 0.3 eV can differ, since a flatter band nearby can outweigh that state.", "The rest of the states lies in shells that aren't named, such as most elements' outer s, or in no orbital, as between the atoms. Most metals' empty p shells aren't projected on, so their neighbours' counts and shares take in part of that weight.", "The empty d shell of Ba is projected on for the shares, and not for the counts.", "The d shells of Ba and Np are wide enough to take in part of the neighbours' states, so their weight in the filled states can be too high.", "These states are calculated without spin–orbit coupling, which would split Ba 5p.", "The remaining notes are on the crystal's structure and ground state.", "A partly filled 5f shell has several states in r²SCAN, and a calculation can end in one that is up to 0.1 eV per atom above the lowest, with another gap and another ranking of the magnetic orders.", "The ground state's moments on neptunium are the spins alone, without the orbital moments that spin–orbit coupling brings. The real moments on neptunium, and their order, may be quite different, or they may vanish.", "r²SCAN puts the filled 5f levels of neptunium too high and the empty ones too low, so the real gap may be much wider than r²SCAN's.", "The ground state's two gaps alone don't show whether spin–orbit coupling has inverted the bands.", "r²SCAN can choose the wrong magnetic order, or give one to a crystal that really has none."], "values": {"filled_shells": {"Ba 5p": {"electrons_per_atom": 6.0, "centre_eV": -12.53, "lower_mark_eV": -13.1, "upper_mark_eV": -11.6}, "Mn 3d": {"electrons_per_atom": 5.3, "centre_eV": -3.04, "lower_mark_eV": -4.2, "upper_mark_eV": -1.0}, "Np 6d": {"electrons_per_atom": 2.8, "centre_eV": null, "lower_mark_eV": null, "upper_mark_eV": -1.9}, "Np 5f": {"electrons_per_atom": 4.0, "centre_eV": -1.4, "lower_mark_eV": -2.6, "upper_mark_eV": -0.5}, "S 3p": {"electrons_per_atom": 4.8, "centre_eV": -2.29, "lower_mark_eV": -4.0, "upper_mark_eV": -0.7}}, "shares_within_0.3_eV_of_the_valence_band_top_percent": {"S 3p": 59, "Np 5f": 17, "Mn 3d": 15, "Ba 5d": 2, "Np 6d": 2, "the rest": 5}, "shares_within_0.3_eV_of_the_conduction_band_bottom_percent": {"Np 5f": 64, "S 3p": 24, "Mn 3d": 2, "Ba 5d": 1, "Np 6d": 1, "the rest": 8}, "shares_of_the_highest_filled_state_percent": {"S 3p": 65, "Mn 3d": 23, "Np 6d": 2, "Ba 5d": 2, "the rest": 7}, "shares_of_the_lowest_empty_state_percent": {"Np 5f": 73, "S 3p": 15, "Mn 3d": 2, "Ba 5d": 1, "the rest": 9}, "other_spins_edge_below_the_valence_band_top_eV": 0.24, "other_spins_edge_above_the_conduction_band_bottom_eV": 1.12, "top_and_bottom_have_opposite_spins": false}, "structure": {"cell": {"a": 12.157, "b": 6.987, "c": 7.124, "beta": 125.73}, "sites": [["Ba", "4i", 0.2524, 0, 0.7556], ["Mn", "2a", 0, 0, 0], ["Np", "2d", 0, 0.5, 0.5], ["S", "4i", 0.2448, 0, 0.3021], ["S", "8j", 0.0301, 0.2453, 0.7838]], "relaxed_in": "r²SCAN", "starting_structure": "a calculated one from the Alexandria database"}, "ground_state": {"method": "r²SCAN", "program": "our DFT code", "energy_above_hull_meV_per_atom": 41, "magnetic_order": "ferromagnetic"}, "notes_on_the_results": {"notes": ["Part of Np 6d lies far down, among the s bands, which pull its lower mark down to −12.4 eV, and can pull its centre too, which comes out at −4.93 eV, so neither is given as a value.", "The highest energy at which Ba 5p holds most of the states is −12.26 eV, with no empty range between that and the next filled states."]}, "run_times": {"this_property": ["Our DFT code, r²SCAN single point with density of states, 2 runs (10 atoms, 5×5×5 k-mesh, 10×10×10 k-mesh for the density of states, spin-polarised): 47 to 48 s each on 16 vCPUs (AMD EPYC).", "Of these, the runs added for the analysis of the shells (methods run: r²SCAN) used 13 vCPU-minutes.", "Of these, the runs added for the analysis of the band edges (methods run: r²SCAN) used 13 vCPU-minutes.", "A calculation may also rest on runs that weren't added for it."]}}